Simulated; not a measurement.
{"formula": "Cs2Fe(SO4)2·6H2O", "space_group": "P2_1/c", "property": "magnetic ground state among collinear orders", "method": {"name": "r²SCAN+U (U = 2.5 eV on Fe)", "program": "dft", "known_error": "On oxides and halides with a U in our tests, it told rightly whether a magnet has a net moment or is an antiferromagnet in 158 of 184, missed measured ordered moments by 0.3 μB on average, and gave an order to 10 of 11 that really have none. Its competing phases and elements may have used one too. Put on one zero, their energies agreed within 0.13 meV per atom in nine of ten, but about one magnetic run in fifty ended in another state."}, "notes": ["The moments are spins alone, and a site's is that within a sphere whose radius is about 0.4 of its atom's shortest bond.", "In our tests on oxides, the gap in r²SCAN with a U missed measured ones by 0.5 eV on average, and was about as often too wide as too narrow."], "caution": "Some of these results are doubtful; see the notes after them.", "structure": {"cell": {"a": 6.387, "b": 12.847, "c": 9.329, "beta": 106.61}, "sites": [["Cs", "4e", 0.3546, 0.1443, 0.63], ["Fe", "2a", 0, 0, 0], ["H", "4e", 0.019, 0.6843, 0.6558], ["H", "4e", 0.0779, 0.5979, 0.7795], ["H", "4e", 0.0956, 0.1306, 0.2401], ["H", "4e", 0.3238, 0.1024, 0.2122], ["H", "4e", 0.3113, 0.6418, 0.524], ["H", "4e", 0.3325, 0.5647, 0.4006], ["S", "4e", 0.2581, 0.6453, 0.1041], ["O", "4e", 0.0029, 0.1103, 0.8256], ["O", "4e", 0.0566, 0.6818, 0.1385], ["O", "4e", 0.1685, 0.1164, 0.1632], ["O", "4e", 0.2018, 0.579, 0.9692], ["O", "4e", 0.2944, 0.5678, 0.4953], ["O", "4e", 0.3882, 0.7362, 0.0823], ["O", "4e", 0.3931, 0.5831, 0.2325]], "relaxed_in": "r²SCAN+U (U = 2.5 eV on Fe)", "starting_structure": "a measured one from the Crystallography Open Database"}, "values": {"magnetic_order": "ferromagnetic", "kind_of_order_is_decided_in_this_method": false, "net_moment_μB_per_formula_unit": 4.0, "magnetisation_T": 0.13, "site_moments_μB": {"Fe": 3.5}}, "ground_state": {"method": "r²SCAN+U", "program": "dft", "energy_above_hull_meV_per_atom": 0}, "notes_on_the_results": {"notes": ["The lowest orders that were compared lie within 1 meV per magnetic atom of each other, so in this method the crystal would order only below about 10 K, if at all, unless other pairs of spins couple more strongly.", "The magnetic order is undecided, since the lowest states are too close to rank with confidence. One of them has opposed spins and no net moment, and the values are for another.", "This is the lowest state found from seven collinear starts. With the full k-points, and relaxed only where that promised a gain, the best other state, in which the share of Fe–Fe pairs that are opposed is none at 6.39 Å and all at 7.94 Å, lies within 0.1 meV per Fe of it.", "The electrons with a U may settle in several states, and this is the lowest that a search found in this cell."]}}